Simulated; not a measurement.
{"formula": "K2TlNpO5", "space_group": "Immm", "property": "band gap", "method": {"name": "HSE06, without phonons or spin–orbit coupling, but for the values that name the coupling", "program": "dft", "known_error": "In our three tests on gaps that end in an empty f level, HSE06 without spin–orbit coupling lay 0 to 1.1 eV above the measured optical gap."}, "notes": ["The change that spin–orbit coupling makes to the gap is from HSE06 made self-consistent with it.", "Coordinates of k are in the reciprocal axes of the conventional cell."], "structure": {"cell": {"a": 4.325, "b": 6.255, "c": 12.278}, "sites": [["K", "4i", 0, 0, 0.2744], ["Tl", "2b", 0, 0.5, 0.5], ["Np", "2d", 0.5, 0, 0.5], ["O", "2c", 0.5, 0.5, 0], ["O", "8l", 0, 0.2835, 0.1138]], "relaxed_in": "r²SCAN", "starting_structure": "a calculated one from the Alexandria database"}, "values": {"band_gap_eV": 2.75, "gap_type": "indirect", "valence_top_at": "zone-boundary point k = (0, 0.5, 0.5)", "conduction_bottom_at": "zone-boundary point k = (0.5, 0.5, 0)", "least_direct_gap_eV": 2.85, "least_direct_gap_at": "zone-boundary point k = (0, 0.5, 0.5)", "band_gap_with_spin_orbit_eV": 2.28, "least_direct_gap_with_spin_orbit_eV": 2.53}, "ground_state": {"method": "r²SCAN", "program": "dft", "energy_above_hull_meV_per_atom": 98, "band_gap_eV": 1.17, "band_gap_with_spin_orbit_eV": 0.78, "magnetic_order": "none"}, "run_times": {"this_property": ["HSE06 single point with band energies, 2 runs (9 atoms): 47 s (32 k-points, bands at 1 k-point) and 2.0 min (135 k-points, bands at 6 k-points) on 16 vCPUs (Intel Xeon).", "HSE06+SOC single point with band energies (9 atoms, 32 k-points, bands at 1 k-point): 2.7 min on 16 vCPUs (Intel Xeon).", "Together these used 88 vCPU-minutes."]}}